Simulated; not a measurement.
{"material": "amorphous SiO₂/largely crystalline HfO₂ with an oxide layer of 50% Lu and 50% Mo", "family": "dipole layers between amorphous silica and largely crystalline hafnia", "design": {"dopant": "Lu", "codopant": "Mo", "share": 50}, "added_cations_1e14_per_cm2": {"Lu": 3.63, "Mo": 3.63}, "method": "Learned potentials made this structure. NEP89 quenched the two films, and PET-MAD relaxed them, and then, with every mass set to 25 u, melted the middle of the stack at 5000 K, held it at 3200 K for 4.5 ps, cooled it to 1400 K in 9 ps and then to 100 K, and relaxed it. r²SCAN at 500 eV (PAW, Γ point, dipole correction) then relaxed it for up to 12 steps, towards 0.12 eV/Å. Atoms tagged 0 stayed where the potentials put them, and those tagged 2 moved as one body. The undoped stacks' and crystalline oxides' values were calculated beforehand in the DFT code, with the same PAW files. A threshold shift is the vacuum step of a blank, which is the same stack with a layer of HfO₂, less this stack's.", "check_against_measurements": "This method missed its check: for six elements, differences between mean shifts were 0.32 V off, where 0.25 was allowed and predicting no change gives 0.44. That supports a large change's direction, and not its size. The other quantities are unchecked. No measured shift was compared for Lu. No measured shift was compared for Mo.", "limits": "There is no silicon channel, gate metal or fixed charge, and the layer was put at the interface by hand. The potentials have no explicit long-range electrostatics. PET-MAD's energies favour large dipoles more than r²SCAN's do, so it probably exaggerates differences between layers. The slab's free faces can set its gap. The melt's height is fixed by an assumed volume for each oxide, which the added thickness mostly repeats.", "note": "This is one small glass. Its step scatters from glass to glass by 0.6 to 1.2 V, depending on the layer, so only the mean of many is a prediction. A state's shares are as the DFT code divides it among the atoms, and another division would give other shares.", "zero_of_the_shifts": "The blank only adds HfO₂ to HfO₂, which should shift nothing, yet its vacuum step lies 0.26 ± 0.05 V from that of the stack with no layer, for an unknown cause. So the zero of these shifts is unsure by about that much, and those from the blank were mostly more negative than the measured ones. This layer's mean shift is negative from the blank and positive from the stack with no layer, so the calculation doesn't show which way it moves a threshold.", "threshold_shift_of_all_cells_V": {"mean": -0.122, "standard_error": 0.081, "cells": 127, "mean_from_the_stack_with_no_layer": 0.147}, "r2SCAN": {"vacuum_step_hafnia_less_silica_eV": -1.316, "slab_gap_eV": 2.605, "highest_filled_state_shares": {"O": 0.91, "Si": 0.02, "Hf": 0.01, "Lu": 0.06, "Mo": 0.0}, "lowest_empty_state_shares": {"O": 0.41, "Si": 0.01, "Hf": 0.02, "Lu": 0.02, "Mo": 0.54}, "threshold_shift_V": -0.023, "largest_force_left_eV_per_angstrom": 0.111, "dopants": {"Lu": {"effective_coordination_number": 5.46, "oxygen_bond_angstrom": 2.195, "share_of_its_oxygens_on_Si": 0.36, "share_of_its_oxygens_on_Hf": 0.59}, "Mo": {"effective_coordination_number": 3.99, "oxygen_bond_angstrom": 1.789, "share_of_its_oxygens_on_Si": 0.18, "share_of_its_oxygens_on_Hf": 0.41}}, "Si_O_Si_bridges": 42, "oxygens_on_one_Si": 12, "O_O_bonds": 0}, "structure_from_the_learned_potentials": {"cell_angstrom": [10.5, 10.5, 30.0], "elements": "O Si O O O O Si O O O Si O O O Si O O Si O Si O Si O O O Si O Si Si O Si Si O O O O Si O O O O O Si O O O O O Si Si Si Si O O O O O O O O Si O O Si Si Si O O Si O Si O Hf O O O Hf Hf Hf O O O Hf Hf O O O Hf Hf O O Hf O O O O Hf O O Hf Hf Hf O O O O O O Hf O Hf O O O O O Hf O Hf Hf O Hf O Hf O O O O O O Hf O Hf O O O O O Hf Hf O O O O O Lu O O O O Mo Mo O Mo O O O Lu Lu O O O Lu Mo O O O O O O", "tags": "10101111011001011011101010001011110111000010000100101010010000010110110022222221112212211212111112211222112221112121212121212121221122121211121111111111111111111111111111", "positions_angstrom": [[6.694, 2.54, 13.062], [9.276, 6.598, 8.83], [1.609, 10.086, 10.573], [2.996, 5.014, 5.113], [8.941, 3.1, 9.952], [0.893, 8.05, 13.372], [9.884, 8.543, 13.292], [7.922, 1.062, 11.258], [1.563, 6.036, 6.844], [8.678, 6.243, 10.26], [0.687, 0.307, 11.723], [9.256, 2.443, 7.397], [2.486, 1.594, 8.837], [7.044, 10.422, 13.372], [8.118, 1.306, 7.286], [4.918, 0.757, 19.574], [3.802, 6.95, 11.564], [5.619, 5.34, 8.384], [3.6, 1.124, 11.233], [2.868, 0.391, 9.906], [7.754, 4.868, 12.224], [3.418, 9.474, 7.367], [2.027, 5.431, 13.24], [8.483, 7.932, 8.311], [4.046, 1.962, 13.941], [4.455, 5.193, 5.816], [5.246, 6.572, 5.453], [1.819, 4.564, 6.18], [2.772, 3.284, 17.263], [4.248, 5.209, 7.473], [3.021, 1.622, 12.716], [0.047, 3.132, 10.186], [6.375, 7.745, 14.713], [0.47, 4.282, 11.26], [0.328, 7.123, 8.776], [6.472, 6.991, 11.641], [7.795, 1.304, 12.852], [2.412, 3.172, 12.646], [0.644, 3.569, 8.684], [4.739, 2.2, 7.53], [10.146, 8.079, 6.402], [4.772, 8.794, 6.791], [8.009, 6.415, 11.707], [6.522, 4.073, 7.865], [7.016, 1.912, 6.252], [3.622, 9.763, 8.969], [6.17, 6.789, 7.911], [6.468, 3.11, 10.587], [5.922, 2.996, 6.774], [5.887, 7.631, 6.538], [7.654, 2.12, 10.059], [8.675, 8.676, 6.886], [1.717, 0.67, 12.962], [8.685, 10.321, 6.935], [0.348, 1.711, 10.926], [0.257, 4.085, 6.077], [2.465, 3.141, 6.701], [8.91, 7.391, 12.58], [2.119, 8.528, 7.22], [7.323, 1.287, 8.701], [10.026, 3.853, 7.53], [3.101, 0.407, 6.634], [5.366, 3.873, 5.514], [5.11, 6.146, 11.332], [0.922, 7.451, 7.283], [6.537, 3.801, 12.057], [5.16, 4.721, 12.338], [9.201, 5.213, 7.931], [1.083, 4.2, 12.761], [5.276, 5.399, 9.922], [3.167, 1.871, 7.382], [7.318, 8.254, 6.048], [9.712, 2.47, 23.358], [8.357, 9.474, 24.818], [3.106, 5.97, 24.828], [8.357, 5.969, 24.82], [9.725, 5.969, 23.351], [7.055, 4.217, 24.457], [9.725, 9.471, 23.349], [1.856, 2.377, 20.181], [9.117, 1.774, 13.606], [7.328, 9.854, 19.952], [1.81, 7.719, 24.458], [7.062, 7.72, 24.449], [9.876, 4.292, 19.223], [8.298, 0.734, 22.868], [5.907, 2.472, 24.886], [8.42, 4.093, 20.691], [5.406, 6.034, 19.322], [3.049, 4.212, 22.877], [5.228, 5.936, 17.273], [1.802, 0.722, 24.465], [6.857, 4.512, 19.479], [3.811, 9.368, 21.227], [6.554, 7.268, 20.284], [9.679, 1.118, 19.022], [6.452, 5.907, 15.706], [0.654, 2.47, 24.887], [5.578, 4.217, 23.073], [5.6, 2.655, 19.356], [2.845, 4.124, 20.694], [4.472, 5.97, 23.355], [0.329, 4.217, 23.075], [5.917, 5.975, 24.878], [2.785, 8.537, 16.71], [2.381, 10.297, 18.989], [3.061, 7.722, 22.874], [5.576, 0.724, 23.073], [4.46, 2.471, 23.364], [1.25, 8.101, 19.77], [3.274, 0.733, 20.634], [3.606, 7.078, 18.954], [5.918, 9.468, 24.879], [7.749, 9.582, 17.278], [5.587, 7.722, 23.061], [9.493, 9.512, 21.279], [7.055, 0.723, 24.457], [9.643, 2.544, 21.282], [4.472, 9.472, 23.357], [8.328, 7.895, 20.689], [3.098, 2.473, 24.846], [2.934, 7.542, 20.787], [8.299, 4.211, 22.869], [0.244, 6.187, 19.278], [0.665, 5.973, 24.882], [2.75, 4.176, 15.879], [3.106, 9.473, 24.829], [4.264, 2.517, 21.226], [0.328, 0.724, 23.074], [3.047, 0.734, 22.879], [3.707, 4.391, 14.126], [4.243, 5.985, 21.24], [1.804, 4.217, 24.464], [8.349, 2.472, 24.837], [0.048, 3.826, 13.917], [0.339, 7.721, 23.065], [6.461, 1.483, 17.785], [8.312, 7.722, 22.864], [8.687, 0.806, 20.694], [0.379, 2.57, 18.609], [9.281, 6.013, 21.138], [0.664, 9.467, 24.881], [9.938, 3.138, 16.621], [7.888, 6.5, 16.777], [9.972, 9.886, 12.26], [2.805, 7.49, 13.294], [5.229, 9.072, 18.038], [9.25, 8.787, 14.732], [8.152, 4.686, 14.97], [4.34, 9.191, 13.429], [9.06, 3.18, 15.091], [5.84, 9.375, 14.27], [5.457, 10.35, 15.647], [1.681, 8.945, 18.037], [5.487, 4.144, 15.07], [3.91, 6.324, 14.791], [0.272, 9.613, 17.332], [9.195, 8.093, 16.7], [3.073, 6.314, 16.91], [4.354, 4.264, 19.441], [1.634, 5.772, 20.75], [4.304, 2.752, 17.437], [5.528, 2.106, 15.742], [6.469, 10.177, 18.328], [9.26, 7.506, 18.992], [2.077, 4.375, 18.336], [1.767, 2.038, 17.295], [7.657, 2.204, 15.595], [0.933, 6.931, 17.508], [7.227, 2.262, 20.527]]}, "structure_after_r2SCAN": {"cell_angstrom": [10.5, 10.5, 30.0], "elements": "O Si O O O O Si O O O Si O O O Si O O Si O Si O Si O O O Si O Si Si O Si Si O O O O Si O O O O O Si O O O O O Si Si Si Si O O O O O O O O Si O O Si Si Si O O Si O Si O Hf O O O Hf Hf Hf O O O Hf Hf O O O Hf Hf O O Hf O O O O Hf O O Hf Hf Hf O O O O O O Hf O Hf O O O O O Hf O Hf Hf O Hf O Hf O O O O O O Hf O Hf O O O O O Hf Hf O O O O O Lu O O O O Mo Mo O Mo O O O Lu Lu O O O Lu Mo O O O O O O", "tags": "10101111011001011011101010001011110111000010000100101010010000010110110022222221112212211212111112211222112221112121212121212121221122121211121111111111111111111111111111", "positions_angstrom": [[6.757, 2.437, 13.022], [9.276, 6.598, 8.83], [1.581, 10.066, 10.51], [2.996, 5.014, 5.113], [8.957, 3.084, 9.961], [0.931, 7.984, 13.325], [9.922, 8.471, 13.242], [7.962, 0.987, 11.195], [1.563, 6.036, 6.844], [8.644, 6.207, 10.231], [0.68, 0.259, 11.69], [9.256, 2.443, 7.397], [2.486, 1.594, 8.837], [7.088, 10.306, 13.276], [8.118, 1.306, 7.286], [4.93, 0.521, 19.462], [3.803, 6.826, 11.621], [5.619, 5.34, 8.384], [3.612, 1.053, 11.205], [2.853, 0.373, 9.885], [7.804, 4.796, 12.211], [3.418, 9.474, 7.367], [2.054, 5.322, 13.299], [8.483, 7.932, 8.311], [4.079, 1.841, 13.877], [4.455, 5.193, 5.816], [5.246, 6.572, 5.453], [1.819, 4.564, 6.18], [2.757, 3.021, 17.124], [4.248, 5.209, 7.473], [3.027, 1.522, 12.679], [0.064, 3.112, 10.188], [6.423, 7.607, 14.607], [0.503, 4.255, 11.263], [0.328, 7.123, 8.776], [6.484, 6.917, 11.68], [7.843, 1.19, 12.792], [2.433, 3.079, 12.608], [0.644, 3.569, 8.684], [4.739, 2.2, 7.53], [10.146, 8.079, 6.402], [4.772, 8.794, 6.791], [8.027, 6.348, 11.7], [6.522, 4.073, 7.865], [7.016, 1.912, 6.252], [3.622, 9.763, 8.969], [6.17, 6.789, 7.911], [6.488, 3.064, 10.574], [5.922, 2.996, 6.774], [5.887, 7.631, 6.538], [7.682, 2.092, 10.053], [8.675, 8.676, 6.886], [1.72, 0.589, 12.93], [8.685, 10.321, 6.935], [0.361, 1.688, 10.922], [0.257, 4.085, 6.077], [2.465, 3.141, 6.701], [8.963, 7.307, 12.542], [2.119, 8.528, 7.22], [7.323, 1.287, 8.701], [10.026, 3.853, 7.53], [3.101, 0.407, 6.634], [5.366, 3.873, 5.514], [5.13, 6.065, 11.359], [0.922, 7.451, 7.283], [6.596, 3.722, 12.051], [5.215, 4.626, 12.33], [9.201, 5.213, 7.931], [1.11, 4.118, 12.763], [5.289, 5.372, 9.923], [3.167, 1.871, 7.382], [7.318, 8.254, 6.048], [9.646, 2.243, 23.211], [8.291, 9.247, 24.672], [3.04, 5.743, 24.682], [8.291, 5.743, 24.673], [9.659, 5.742, 23.204], [6.989, 3.99, 24.31], [9.659, 9.244, 23.203], [1.834, 2.119, 20.022], [9.19, 1.644, 13.509], [7.287, 9.635, 19.832], [1.744, 7.493, 24.311], [6.996, 7.494, 24.303], [9.866, 4.068, 19.103], [8.232, 0.507, 22.721], [5.841, 2.245, 24.739], [8.401, 3.87, 20.549], [5.379, 5.812, 19.223], [2.983, 3.986, 22.73], [5.218, 5.71, 17.193], [1.736, 0.495, 24.318], [6.832, 4.306, 19.361], [3.758, 9.136, 21.082], [6.503, 7.082, 20.155], [9.666, 0.882, 18.877], [6.4, 5.746, 15.604], [0.588, 2.243, 24.741], [5.512, 3.991, 22.926], [5.579, 2.438, 19.245], [2.801, 3.876, 20.538], [4.406, 5.744, 23.209], [0.263, 3.991, 22.928], [5.851, 5.748, 24.731], [2.745, 8.211, 16.469], [2.46, 10.021, 18.782], [2.995, 7.495, 22.727], [5.51, 0.497, 22.927], [4.394, 2.245, 23.218], [1.219, 7.889, 19.603], [3.255, 0.486, 20.465], [3.56, 6.861, 18.816], [5.852, 9.242, 24.733], [7.732, 9.379, 17.182], [5.521, 7.495, 22.915], [9.465, 9.29, 21.134], [6.989, 0.496, 24.31], [9.615, 2.317, 21.142], [4.406, 9.245, 23.211], [8.279, 7.688, 20.553], [3.032, 2.246, 24.699], [2.874, 7.316, 20.646], [8.233, 3.984, 22.722], [0.194, 5.971, 19.156], [0.599, 5.747, 24.735], [2.767, 3.951, 15.768], [3.04, 9.246, 24.683], [4.218, 2.286, 21.08], [0.262, 0.498, 22.928], [2.981, 0.507, 22.732], [3.767, 4.202, 14.051], [4.197, 5.771, 21.099], [1.738, 3.99, 24.318], [8.283, 2.245, 24.69], [0.066, 3.705, 13.893], [0.273, 7.494, 22.918], [6.464, 1.285, 17.687], [8.246, 7.496, 22.717], [8.667, 0.582, 20.542], [0.351, 2.339, 18.445], [9.243, 5.799, 20.996], [0.598, 9.241, 24.734], [9.94, 2.98, 16.56], [7.854, 6.354, 16.636], [9.984, 9.803, 12.206], [2.845, 7.374, 13.377], [5.206, 8.839, 17.908], [9.26, 8.712, 14.67], [8.13, 4.48, 14.918], [4.386, 9.059, 13.334], [9.076, 3.01, 15.017], [5.899, 9.231, 14.162], [5.487, 10.158, 15.568], [1.719, 8.672, 17.863], [5.522, 3.93, 15.025], [4.052, 6.12, 14.758], [0.317, 9.392, 17.199], [9.197, 7.918, 16.616], [3.055, 6.029, 16.821], [4.332, 4.042, 19.321], [1.6, 5.543, 20.602], [4.284, 2.502, 17.33], [5.587, 1.899, 15.669], [6.431, 9.96, 18.209], [9.216, 7.298, 18.862], [2.08, 4.108, 18.21], [1.744, 1.785, 17.132], [7.714, 1.957, 15.487], [0.902, 6.675, 17.377], [7.214, 2.051, 20.393]]}, "run_times": ["melt and quench of 2 cells with the learned potential PET-MAD, 64 runs (170 atoms): 2,502 to 6,261 s each on 4 vCPUs (AMD EPYC, Intel Xeon).", "r²SCAN relaxation, 128 runs (170 atoms): 121 to 1,230 s each on 16 vCPUs (AMD EPYC, Intel Xeon).", "HSE06 single point, 4 runs (170 atoms): 420 to 879 s each on 16 vCPUs (AMD EPYC)."]}